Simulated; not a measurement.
{"formula": "Mn3FeGe2", "space_group": "Ibam", "property": "electric field gradients and quadrupole couplings", "method": {"name": "r²SCAN", "program": "dft", "known_error": "In our tests on 74 crystals, none a known magnet or with a U, 83 quadrupole couplings lay typically 10% from the measured ones, but small ones can be far off, and in four salts with nearly degenerate d orbitals Fe's Mössbauer splittings were mostly 1.6 to 3 times too large."}, "notes": ["The gradients are for atoms at rest. Vzz is the tensor's principal value of largest size. A coupling is the size of eQVzz/h, for the isotope's tabulated quadrupole moment Q (Stone, IAEA, INDC(NDS)-0833, 2021). A site's number counts its element's sites in the structure's order.", "The gradients are those of the magnetic state, whose order, uneven filling of the orbitals or slight distortion can give a site a gradient or an asymmetry that the structure's symmetry forbids. Where it makes a site's atoms differ, the largest is given. An NQR line leaves out the hyperfine field of that order, which would split it.", "The remaining notes are on the crystal's structure and ground state.", "r²SCAN puts the magnetic metals Cr, Fe and Co too low in energy beside many of their compounds, so one that has been made can seem unstable, most of all where that element is among its competing phases.", "r²SCAN can give a metal moments that are too large, or that the real one lacks, and can choose the wrong order.", "r²SCAN's large moments on Mn made several metals' volumes over 5% too large in our tests."], "caution": "Some of these results are doubtful; see the notes after them.", "structure": {"cell": {"a": 5.229, "b": 12.783, "c": 5.231}, "sites": [["Mn", "4a", 0, 0, 0.25], ["Mn", "8j", 0.2475, 0.3296, 0], ["Fe", "4b", 0.5, 0, 0.25], ["Ge", "8j", 0.2483, 0.1327, 0]], "relaxed_in": "r²SCAN", "starting_structure": "a calculated one from the Alexandria database"}, "values": {"sites": {"Mn1": {"Vzz_1e21_V_per_m2": 3.34, "asymmetry": 0.5, "Vzz_axis": "along b", "isotope": "55Mn", "quadrupole_coupling_size_MHz": 26.6, "highest_NQR_line_MHz": 7.65}, "Mn2": {"Vzz_1e21_V_per_m2": -4.19, "asymmetry": 0.04, "Vzz_axis": "along b (towards a neighbouring Ge)", "isotope": "55Mn", "quadrupole_coupling_size_MHz": 33.4, "highest_NQR_line_MHz": 10.0}, "Fe": {"Vzz_1e21_V_per_m2": 3.46, "asymmetry": 0.86}, "Ge": {"Vzz_1e21_V_per_m2": -3.44, "asymmetry": 0.06, "isotope": "73Ge", "quadrupole_coupling_size_MHz": 16.3, "highest_NQR_line_MHz": 2.72}}}, "ground_state": {"method": "r²SCAN", "program": "dft", "energy_above_hull_meV_per_atom": 8, "magnetic_order": "antiferromagnetic"}, "notes_on_the_results": {"notes": ["By Löwdin's projections, Mn1's d orbitals hold 5.85 electrons, and dxy + dx²−y² − (dxz + dyz)/2 − dz² is +0.12, with z along the axis of Vzz; Mn2's d orbitals hold 5.59 electrons, and dxy + dx²−y² − (dxz + dyz)/2 − dz² is −0.11, with z along the axis of Vzz. These counts move charge from anions to cations, so they compare only between sites with like neighbours, and to about 0.03 electron. A positive imbalance makes Vzz more positive, but uneven p orbitals, which aren't counted, often outweigh it.", "At Fe and Ge, a coarser mesh of k-points may change the gradient by up to a quarter, or by 0.04 × 10²¹ V/m² where it is small.", "Where the asymmetry is near 1, Vzz's sign and axis say little.", "The remaining notes are on the crystal's structure and ground state.", "Against the structure on which the magnetic orders were first compared, the lowest one's relaxation strains the crystal by up to 3.3% and shifts atoms by up to 0.06 Å."]}, "run_times": {"this_property": ["r²SCAN single point with electric field gradients, 2 runs (24 atoms, spin-polarised): 49 s (252 k-points) and 81 s (560 k-points) on 16 vCPUs (AMD EPYC).", "r²SCAN single point (24 atoms, 256 k-points, spin-polarised): 71 s on 16 vCPUs (AMD EPYC).", "Together these used 54 vCPU-minutes."]}}